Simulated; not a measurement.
{"formula": "BaNiScSe3", "space_group": "C2/m", "property": "relaxed structure and formation energy", "method": {"name": "r²SCAN", "program": "dft", "known_error": "On magnetic metals in our tests, it missed measured formation enthalpies by 0.08 eV per atom and volumes by 2% on average. Its competing phases and elements may have used any of our builds. Put on one zero, their energies agreed within 0.13 meV per atom in nine of ten, but about one magnetic run in fifty ended in another state."}, "notes": ["A learned potential took the relaxation's first steps, and DFT finished it. No distortion of lower symmetry was looked for, except any that an order of spins or orbitals brings, so the crystal may be unstable against one.", "The hull is built from a list of measured and predicted phases of these elements, in the same method. Most of those were relaxed by a learned potential and then loosely by DFT, which in a few left the potential's cell as it was.", "In our tests the cohesive energies of 22 transition metals missed by 0.4 eV per atom on average, and a compound carries its elements' errors in proportion.", "The states at the Fermi level are averaged over about 0.1 eV.", "A label such as Sc1 counts that element's sites, in the structure's order.", "Our list of phases has no other structure of this formula, so none was compared.", "Without a U, r²SCAN can turn an insulating sulfide or selenide with moments into a metal, as r²SCAN did GaV₄S₈ in our tests, though most such metals had no gap in HSE06 either.", "r²SCAN can give a metal moments that are too large, or that the real one lacks, and can choose the wrong order."], "caution": "Some of these results are doubtful; see the notes after them.", "values": {"formation_energy_eV_per_atom": -1.659, "energy_above_hull_meV_per_atom": 40, "cohesive_energy_eV_per_atom": 4.71, "band_gap_eV": 0.0, "states_at_fermi_level_per_eV_per_atom": 0.23, "unenhanced_sommerfeld_coefficient_mJ_per_K2_per_mol_of_atoms": 0.55, "density_g_per_cm3": 5.54, "volume_Å3_per_atom": 23.87, "magnetic_order": "antiferromagnetic", "kind_of_order_is_decided_in_this_method": false, "net_moment_μB_per_formula_unit": 0.0, "dimensions_of_bonding": 3, "is_polar": false, "nearest_neighbours_Å": {"Ni–Se": 2.38, "Sc–Se": 2.68, "Ba–Se": 3.24}, "neighbours": {"Ba": "8 Se at 3.24 to 3.54 Å", "Ni": "4 Se (1 at 2.38, 2 at 2.41 and 1 at 2.43 Å) and 2 Sc at 3.19 Å [NiSe₄ tetrahedron, angles 105 to 114°]", "Sc1": "6 Se (2 at 2.72 and 4 at 2.76 Å) and 4 Ni at 3.19 Å [ScSe₆ octahedron, angles 86 to 94°]", "Sc2": "6 Se (2 at 2.68 and 4 at 2.76 Å) [ScSe₆ octahedron, angles 86 to 94°]", "Se1": "2 Ni at 2.41 Å (114° apart), 2 Sc at 2.68 and 2.72 Å and 2 Ba at 3.24 Å", "Se2 and Se3": "1 Ni at 2.38 to 2.43 Å, 2 Sc at 2.76 Å and 3 Ba at 3.32 to 3.54 Å"}, "shortest_distances_of_other_pairs_Å": {"Ba–Ni": 3.72}, "lowest_mixture_of_other_formulas": [{"formula": "BaSc2Se4", "space_group": "Pnma", "share_of_atoms": 0.583, "formation_energy_eV_per_atom": -2.126, "structure_is_by_analogy": true}, {"formula": "Ni3Se2", "space_group": "R32", "share_of_atoms": 0.208, "formation_energy_eV_per_atom": -0.289, "structure_is_from": "the Materials Project"}, {"formula": "BaSe", "space_group": "Fm-3m", "share_of_atoms": 0.167, "formation_energy_eV_per_atom": -2.389, "structure_is_from": "the Materials Project"}, {"formula": "Ni", "share_of_atoms": 0.042}], "energy_above_that_mixture_meV_per_atom": 40}, "structure": {"cell": {"a": 13.941, "b": 4.041, "c": 10.171, "beta": 91.07}, "sites": [["Ba", "4i", 0.2534, 0, 0.2525], ["Ni", "4i", 0.4705, 0, 0.7601], ["Sc", "2a", 0, 0, 0], ["Sc", "2c", 0, 0, 0.5], ["Se", "4i", 0.0648, 0, 0.7498], ["Se", "4i", 0.3701, 0, 0.9464], ["Se", "4i", 0.3734, 0, 0.5595]], "relaxed_in": "r²SCAN", "before_relaxation": {"source": "a calculated one from the Open Quantum Materials Database", "space_group": "Cmcm", "cell": {"a": 4.003, "b": 14.127, "c": 10.188}, "sites": [["Ba", "4c", 0, 0.2523, 0.25], ["Ni", "4c", 0, 0.529, 0.25], ["Sc", "4a", 0, 0, 0], ["Se", "4c", 0, 0.9347, 0.25], ["Se", "8f", 0, 0.3715, 0.5563]]}}, "notes_on_the_results": {"notes": ["The crystal's relaxation began in space group Cmcm with 12 atoms in the primitive cell, and didn't keep that symmetry.", "Through its 8 Se, Ba shares faces with 2 Ba, edges with 4 Ba, 3 Ni and 6 Sc, and corners with 4 Ni and 4 Sc. Through its 4 Se, Ni shares edges with 3 Ba and 4 Sc, and corners with 4 Ba and 2 Ni (Ni–Se–Ni 114°). Through its 6 Se, each Sc shares edges with 6 Ba, 4 Ni and 2 Sc, and corners with 4 Ba and 2 Sc (Sc–Se–Sc 141°).", "The formation energy is relative to bcc Ba, ferromagnetic fcc Ni, hcp Sc (ferromagnetic in r²SCAN, unlike the real metal; the moments lower that metal by about 40 meV per Sc atom) and trigonal Se.", "The magnetic order is undecided, since the lowest states are too close to rank with confidence."]}, "run_times": {"relaxation_and_ground_state": ["The learned potential PET-OMat, first guess at the structure, which DFT may not use (12 atoms): 14 s on 4 vCPUs (Intel Xeon).", "r²SCAN single point, 2 runs (12 atoms): 19 s (160 k-points, light settings) and 23 s (48 k-points, spin-polarised) on 4 vCPUs (Intel Xeon).", "r²SCAN single point, 16 runs (spin-polarised): from 12 s (12 atoms, 160 k-points, light settings) to 1.9 min (24 atoms, 96 k-points, light settings) on 16 vCPUs, summing to 12 min.", "r²SCAN relaxation, 2 runs (spin-polarised): 34 s (12 atoms, 144 k-points, 5 steps) and 3.3 min (24 atoms, 96 k-points, 6 steps) on 16 vCPUs (Intel Xeon).", "r²SCAN single point with band energies (24 atoms, 160 k-points, bands at 125 k-points, spin-polarised): 3.8 min on 16 vCPUs (Intel Xeon).", "Together these used 5.4 vCPU-hours."]}}